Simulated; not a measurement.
{"formula": "Hf6NiSb2", "space_group": "P-62m", "property": "electron–phonon coupling and superconductivity", "method": {"name": "Harmonic phonons and their coupling to the electrons by linear response in PBEsol, with spin–orbit coupling, and then the isotropic Eliashberg equations, with an assumed μ* of 0.13, the conventional value (arXiv:cond-mat/9604124), which we take at the phonons' root mean square energy", "program": "dft", "known_error": "In our tests on 11 heavy superconductors it gave 0.4 to 3.4 times the measured transition temperatures, and typically 0.8 times."}, "notes": ["The mesh of phonons stands for a supercell 14 Å wide. The electrons' smearing of 0.4 eV, with which the phonons were calculated, can hide a weak charge-density wave. For the sums over the Fermi surface, the phonons and their coupling were interpolated onto a much denser mesh.", "A transition temperature of zero means that none was found down to 0.1 K.", "It's in PBEsol since we don't run r²SCAN's linear response with spin–orbit coupling."], "caution": "Some of these results are doubtful; see the notes after them.", "values": {"electron_phonon_coupling_lambda": 0.33, "lambda_by_the_element_that_moves": {"Hf": 0.24, "Ni": 0.04, "Sb": 0.05}, "three_lowest_branches_share_of_lambda_percent": 27, "most_strongly_coupled_share_of_the_zone_that_gives_half_of_lambda_percent": 35, "superconducting_temperature_K": 0.0, "superconducting_temperature_at_other_mu_star_K": {"0.10": 0.16, "0.16": 0}, "superconducting_temperature_anisotropic_K": 0.0, "sommerfeld_coefficient_with_phonon_enhancement_mJ_per_K2_per_mol_of_formula_units": 17, "states_of_both_spins_at_fermi_level_per_eV_per_atom": 0.6, "plasma_energy_eV": 3.2, "root_mean_square_fermi_speed_1e6_m_per_s": 0.36, "coupling_weighted_logarithmic_mean_phonon_energy_meV": 13, "coupling_weighted_root_mean_square_phonon_energy_meV": 15, "lambda_times_mean_square_phonon_energy_meV2": 76, "phonon_energy_below_which_half_of_lambda_lies_meV": 12, "highest_phonon_energy_meV": 30}, "structure": {"cell": {"a": 7.676, "c": 3.614}, "sites": [["Hf", "3f", 0.3988, 0, 0], ["Hf", "3g", 0.7604, 0, 0.5], ["Ni", "1a", 0, 0, 0], ["Sb", "2d", "1/3", "2/3", 0.5]], "relaxed_in": "r²SCAN", "starting_structure": "a calculated one from the Materials Project"}, "ground_state": {"method": "r²SCAN", "program": "dft", "energy_above_hull_meV_per_atom": 0, "magnetic_order": "none"}, "notes_on_the_results": {"notes": ["The values aren't for the structure given, but for the one to which it relaxes again in PBEsol without spin–orbit coupling, where its volume is 2.3% smaller.", "With an eighth of the points on the mesh for the Fermi surface, λ comes out within 1%. The full mesh's density of states is within 3% of the converged one. The phonons' own mesh wasn't refined."]}, "run_times": {"this_property": ["PBEsol single point, 2 runs (9 atoms): 5 s (63 k-points) and 20 s (686 k-points) on 4 vCPUs (AMD EPYC 9R45).", "PBEsol relaxation (9 atoms, 250 k-points, 6 steps): 31 s on 4 vCPUs (Intel Xeon 6975P-C).", "PBEsol+SOC DFPT electron–phonon coupling with its ground state, Boltzmann resistivity and Eliashberg equations (9 atoms, 128 k-points, 16-point q-mesh, 3,456-point fine k- and q-mesh): 52 min on 60 vCPUs (Intel Xeon).", "Together these used 52 vCPU-hours."]}}